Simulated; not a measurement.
{"formula": "CrVTe4", "space_group": "C2/m", "property": "one free layer's structure and bands, and the energy to peel it off the crystal", "method": {"name": "r²SCAN+rVV10", "program": "dft", "known_error": "Layers with moments or a Hubbard U are all but untested against measurement, and in our tests of r²SCAN+rVV10 on others its exfoliation energies lay within the wide scatter of measurements for three crystals and 35% under the one measurement for a fourth, and of gapless layers only graphene has been compared, whose work function it put 0.3 eV too low."}, "notes": ["Energies are for each Å² that the layer has in the crystal.", "The layer's values leave out spin–orbit coupling.", "The free layer keeps the order of spins that it has within the crystal, and no other was tried.", "r²SCAN can give a metal moments that the real one lacks, so the layer's may be false, and so may the bands that it has with them.", "The shortest contact between the crystal's layers is Te–Te.", "The layer was relaxed with about 14 Å of vacuum between its images, keeping its symmetry, and wasn't tested for distortions or unstable vibrations. Its cell is converged to about 0.3% by its stress, with any steps made between relaxations in fixed cells.", "The space group and the ground state are the bulk crystal's, as are the sizes of the errors in the later notes, though their warnings about the method hold for the layer too.", "The remaining notes are on the crystal's structure and ground state.", "r²SCAN+rVV10 can give a metal moments that are too large, or that the real one lacks, and can choose the wrong order."], "values": {"exfoliation_energy_meV_per_Å2": 25.7, "exfoliation_energy_meV_per_atom": 106, "layer_band_gap_eV": 0.0, "layer_states_at_fermi_level_per_eV_per_atom": 0.41, "layer_work_function_eV": 5.24, "layer_magnetic_order": "ferromagnetic", "layer_net_moment_μB_per_formula_unit": 3.72, "layer_thickness_between_outermost_nuclei_Å": 3.37, "layer_strain_when_freed_percent": {"least": -3.4, "greatest": -2.0}, "layer_spacing_in_the_crystal_Å": 6.26, "shortest_contact_between_layers_Å": 3.75}, "structure": {"free_layer": {"layer_group_in_its_standard_setting": "p2/m11", "cell": {"a": 3.647, "b": 6.446, "gamma": 90.0}, "columns": ["element", "x", "y", "height_Å", "moment_within_its_sphere_μB"], "atoms": [["Cr", 0.0, 0.0, 0.0, 2.94], ["V", 0.5, 0.5, 0.0, 1.37], ["Te", 0.0, 0.6703, -1.684, -0.15], ["Te", 0.5, 0.1679, -1.677, -0.14], ["Te", 0.5, 0.8321, 1.677, -0.14], ["Te", 0.0, 0.3297, 1.684, -0.15]], "relaxed_in": "r²SCAN+rVV10"}, "bulk_crystal": {"cell": {"a": 14.235, "b": 3.72, "c": 6.675, "beta": 118.46}, "sites": [["Cr", "2a", 0, 0, 0], ["V", "2d", 0, 0.5, 0.5], ["Te", "4i", 0.1275, 0, 0.4582], ["Te", "4i", 0.3729, 0, 0.0402]], "relaxed_in": "r²SCAN+rVV10", "starting_structure": "a calculated one from the Alexandria database"}}, "ground_state": {"method": "r²SCAN+rVV10", "program": "dft", "energy_above_hull_meV_per_atom": 64, "magnetic_order": "ferromagnetic"}, "run_times": {"this_property": ["r²SCAN+rVV10 single point, 11 runs (6 atoms, spin-polarised): from 16 s (135 k-points, cell with vacuum) to 74 s (1,485 k-points) on 16 vCPUs (AMD EPYC), summing to 9.8 min.", "r²SCAN+rVV10 relaxation in a fixed cell, 6 runs (6 atoms, 135 k-points, spin-polarised, cell with vacuum): from 17 s (5 steps) to 24 s (4 steps) on 16 vCPUs (AMD EPYC), summing to 2.1 min.", "r²SCAN+rVV10 single point with band energies (6 atoms, 135 k-points, bands at 176 k-points, spin-polarised, cell with vacuum): 32 s on 16 vCPUs (AMD EPYC).", "Together these used 3.3 vCPU-hours."]}}